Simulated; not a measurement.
{"material": "amorphous Si₅₇Sr₂₀Ca₁₅Al₈ oxynitride with 51% N", "family": "silicate glasses and oxynitrides", "design": {"base": "Si", "second": "Al", "second_percent": 8, "third": "Sr", "third_percent": 20, "fourth": "Ca", "fourth_percent": 15, "nitrogen": 51}, "nominal_atomic_percent": {"Al": 3.5, "Ca": 6.57, "N": 28.66, "O": 27.54, "Si": 24.97, "Sr": 8.76}, "method": "One cell of this glass, which learned potentials quenched from the melt and DFT then relaxed. One cell's values scatter about the glass's. Springs kept the hot anions from pairing. So fast a quench leaves more disorder than a real glass has, and the composition may really crystallise or unmix. VASP then calculated the cells in r²SCAN+rVV10 at one k-point, without spin. A cell counts as relaxed if no force is over 0.15 eV/Å. A learned potential proposes how the ions follow a strain or a field, and directions in which it slides are pinned. That can leave one cell's modulus a fifth too high. The moduli are Voigt's averages, an upper bound. Neighbours are counted within 1.32 times the cation's usual distance to its three nearest anions, and their means are over the cations. The mean bond length averages each kind of bond's median. The formation energy is from the elements' crystals and molecules, whose runs had their own cutoff and k-meshes, with no correction. The electrons' responses are plain r²SCAN's. The spectrum is of independent electrons on a finer mesh, with the empty bands raised by HSE06's shift. Tauc's line is fitted where α is 30,000 to 200,000 per cm, and no gap is given where it ends well below the cells' lowest transitions. The index is at 633 nm, from ε∞ in a finite field, with that spectrum's dispersion.", "check_against_measurements": {"summary": "Against measurements on dense films and bulk glasses of oxides and oxynitrides, this method's mean error, and its root-mean-square error in a change, were: density 1% low and 5% (45 cases); Young's modulus 18% low and 21% (29 cases); index 1% high and 3% (34 cases); dielectric constant κ 3% low and 37% (76 cases); Tauc gap 13% low and 23% (31 cases, and 1 with no value). Over amorphous materials of all sorts, they were 1% high and 2% for 50 bond lengths, and 1% high and 13% for 53 coordination numbers. No formation energy or thermal conductivity was compared.", "properties": {"density": {"bar": "met", "least_change_taken_as_resolved": "12%"}, "Young's modulus": {"bar": "missed, with an error in a change of 21% (23% among films), against a bar of 11% and 64% for predicting no change", "least_change_taken_as_resolved": "26%"}, "refractive index": {"bar": "missed, with an error in a change of 4.1% among films, against a bar of 3.5% and 19% for predicting no change", "least_change_taken_as_resolved": "7%"}, "dielectric constant κ": {"bar": "missed, with an error in a change of 37% (45% among films), against a bar of 15% and 90% for predicting no change", "least_change_taken_as_resolved": "57%"}, "Tauc gap": {"bar": "missed, with an error in a change of 23%, against a bar of 9% and 39% for predicting no change", "least_change_taken_as_resolved": "26%"}, "mean bond length": {"bar": "missed, with an error in a change of 2.7% among films, against a bar of 2% and 22% for predicting no change", "least_change_taken_as_resolved": "4%"}, "mean coordination number": {"bar": "missed, with an error in a change of 13% (15% among films), against a bar of 10% and 69% for predicting no change", "least_change_taken_as_resolved": "17%"}}}, "atoms_in_the_cell": {"Al": 3, "Ca": 7, "N": 29, "O": 29, "Si": 26, "Sr": 9}, "density_g_per_cm3": 3.24, "youngs_modulus_gpa": 106.538, "mean_coordination": 4.844, "mean_bond_length_angstrom": 2.134, "formation_energy_ev_per_atom": -2.184, "bulk_modulus_gpa": 77.672, "shear_modulus_gpa": 41.898, "failures": [], "structure_from_the_learned_potential": {"cubic_cell_side_angstrom": 11.245, "positions_angstrom": {"Al": [[6.495, 7.093, 4.05], [8.586, 9.327, 10.575], [10.685, 9.975, 3.187]], "Ca": [[6.191, 8.611, 8.97], [7.283, 4.58, 1.483], [5.512, 4.581, 9.521], [8.503, 1.49, 1.943], [1.968, 1.043, 7.289], [5.483, 10.996, 0.281], [4.449, 3.775, 6.128]], "N": [[0.971, 10.693, 2.275], [9.106, 2.988, 8.611], [3.484, 9.645, 2.902], [1.939, 6.666, 3.194], [6.987, 5.408, 4.805], [9.992, 9.01, 0.453], [6.677, 10.013, 6.322], [5.466, 2.093, 10.097], [8.134, 6.968, 1.106], [10.882, 6.383, 1.157], [5.018, 8.123, 4.7], [5.998, 6.961, 10.814], [7.907, 8.373, 4.3], [7.73, 4.905, 10.311], [2.677, 0.997, 9.711], [1.504, 8.349, 1.07], [0.339, 7.533, 9.868], [6.952, 7.53, 6.689], [3.26, 10.225, 0.256], [10.582, 8.067, 2.99], [6.154, 10.271, 2.984], [1.452, 2.78, 5.899], [9.012, 10.822, 3.215], [5.664, 7.582, 2.32], [4.392, 8.526, 7.41], [1.539, 5.683, 5.921], [1.088, 1.853, 0.664], [8.243, 2.952, 5.938], [4.988, 10.992, 8.748]], "O": [[2.06, 1.777, 3.336], [2.565, 9.813, 8.702], [8.479, 5.411, 7.14], [3.448, 5.675, 9.323], [10.588, 4.277, 6.622], [11.202, 10.358, 4.891], [10.757, 1.762, 2.762], [10.356, 4.92, 10.177], [9.17, 2.861, 0.113], [3.068, 4.189, 4.194], [9.387, 9.148, 6.514], [2.925, 3.382, 10.408], [1.446, 5.253, 10.904], [5.212, 4.163, 0.724], [5.821, 5.069, 7.318], [4.102, 2.222, 7.713], [11.025, 11.216, 7.316], [3.32, 10.816, 6.392], [0.753, 4.218, 3.702], [0.763, 10.256, 10.383], [8.297, 7.771, 9.674], [3.808, 1.833, 0.963], [8.443, 10.759, 9.625], [1.431, 4.236, 8.304], [0.591, 8.556, 6.605], [6.286, 1.774, 1.432], [8.116, 3.39, 3.205], [7.01, 9.324, 0.309], [5.857, 2.847, 4.625]], "Si": [[4.375, 1.332, 9.048], [1.814, 3.058, 4.286], [2.367, 9.782, 1.647], [5.572, 8.63, 6.219], [0.328, 8.775, 11.018], [2.533, 1.969, 11.136], [0.046, 6.144, 10.713], [0.74, 7.32, 2.22], [5.244, 2.564, 0.457], [6.998, 5.819, 6.521], [4.998, 8.996, 3.182], [10.905, 9.857, 6.43], [7.671, 6.536, 10.554], [1.868, 5.428, 4.273], [0.897, 1.123, 2.182], [9.691, 7.651, 1.492], [0.977, 4.249, 6.693], [2.387, 10.585, 10.143], [6.59, 7.827, 0.933], [7.874, 8.87, 5.984], [9.043, 3.881, 10.049], [3.923, 10.113, 7.735], [7.315, 3.609, 4.631], [7.693, 9.883, 3.495], [9.04, 3.825, 7.142], [2.298, 4.628, 9.639]], "Sr": [[10.396, 0.904, 9.759], [2.481, 8.868, 4.987], [2.121, 7.401, 8.079], [3.74, 6.363, 0.848], [11.013, 3.846, 1.443], [7.216, 0.829, 7.85], [10.177, 1.495, 5.069], [4.708, 1.055, 3.416], [10.264, 6.782, 5.519]]}}, "structure_relaxed_by_dft": {"cubic_cell_side_angstrom": 11.213, "positions_angstrom": {"Al": [[6.475, 7.066, 4.02], [8.565, 9.286, 10.522], [10.661, 9.95, 3.188]], "Ca": [[6.181, 8.63, 8.951], [7.249, 4.54, 1.458], [5.463, 4.567, 9.5], [8.463, 1.485, 1.958], [1.96, 1.041, 7.279], [5.482, 10.982, 0.273], [4.469, 3.765, 6.091]], "N": [[0.966, 10.655, 2.25], [9.081, 2.95, 8.587], [3.475, 9.62, 2.879], [1.949, 6.662, 3.192], [6.961, 5.402, 4.802], [9.962, 8.97, 0.433], [6.657, 9.993, 6.283], [5.465, 2.066, 10.094], [8.108, 6.937, 1.085], [10.846, 6.359, 1.161], [5.002, 8.101, 4.676], [5.974, 6.932, 10.761], [7.893, 8.341, 4.277], [7.685, 4.871, 10.258], [2.671, 1.003, 9.684], [1.502, 8.315, 1.054], [0.35, 7.477, 9.835], [6.934, 7.522, 6.681], [3.266, 10.17, 0.227], [10.553, 8.05, 2.984], [6.144, 10.24, 2.954], [1.45, 2.771, 5.887], [8.994, 10.79, 3.214], [5.648, 7.557, 2.303], [4.38, 8.509, 7.382], [1.541, 5.673, 5.918], [1.072, 1.864, 0.668], [8.21, 2.96, 5.926], [4.981, 10.966, 8.71]], "O": [[2.066, 1.762, 3.326], [2.544, 9.82, 8.627], [8.453, 5.398, 7.143], [3.424, 5.694, 9.351], [10.565, 4.267, 6.623], [11.191, 10.336, 4.882], [10.727, 1.75, 2.783], [10.308, 4.883, 10.155], [9.108, 2.839, 0.127], [3.071, 4.18, 4.185], [9.365, 9.138, 6.498], [2.952, 3.375, 10.38], [1.424, 5.194, 10.914], [5.174, 4.164, 0.726], [5.789, 5.07, 7.312], [4.115, 2.235, 7.694], [10.986, 11.206, 7.301], [3.33, 10.811, 6.333], [0.752, 4.212, 3.691], [0.766, 10.216, 10.341], [8.276, 7.736, 9.615], [3.792, 1.817, 0.976], [8.408, 10.72, 9.579], [1.432, 4.221, 8.296], [0.595, 8.535, 6.604], [6.27, 1.801, 1.462], [8.138, 3.415, 3.194], [6.984, 9.288, 0.281], [5.855, 2.842, 4.581]], "Si": [[4.375, 1.334, 9.028], [1.81, 3.043, 4.275], [2.362, 9.75, 1.624], [5.553, 8.604, 6.191], [0.33, 8.733, 10.973], [2.521, 1.97, 11.111], [0.037, 6.097, 10.693], [0.741, 7.297, 2.217], [5.218, 2.561, 0.476], [6.976, 5.813, 6.516], [4.985, 8.969, 3.158], [10.881, 9.838, 6.421], [7.643, 6.502, 10.493], [1.869, 5.422, 4.268], [0.895, 1.118, 2.183], [9.66, 7.623, 1.492], [0.987, 4.236, 6.684], [2.387, 10.553, 10.09], [6.569, 7.791, 0.915], [7.856, 8.846, 5.958], [8.997, 3.846, 10.019], [3.921, 10.099, 7.682], [7.306, 3.618, 4.612], [7.674, 9.859, 3.49], [9.016, 3.815, 7.132], [2.288, 4.616, 9.637]], "Sr": [[10.368, 0.895, 9.756], [2.462, 8.851, 4.959], [2.138, 7.376, 8.049], [3.707, 6.369, 0.828], [10.923, 3.826, 1.474], [7.209, 0.858, 7.826], [10.121, 1.485, 5.084], [4.691, 1.033, 3.447], [10.233, 6.757, 5.565]]}}, "run_times": ["melt and quench on the learned potential PET-MAD-S 1.6 (with VASP's single points, to correct its pressure), 6 runs (96 to 103 atoms): 6,322 to 6,825 s each on 4 vCPUs (AMD EPYC).", "r²SCAN+rVV10 relaxation in VASP, 6 runs (96 to 103 atoms): 271 to 752 s each on 16 vCPUs (AMD EPYC, Intel Xeon).", "r²SCAN response to a field in VASP, 4 runs (98 to 100 atoms): 577 to 2,194 s each on 16 vCPUs (AMD EPYC, Intel Xeon).", "r²SCAN+rVV10 force constants in VASP, 4 runs (98 to 100 atoms): 603 to 851 s each on 16 vCPUs (AMD EPYC, Intel Xeon).", "r²SCAN+rVV10 elastic constants in VASP, 6 runs (96 to 103 atoms): 775 to 1,571 s each on 16 vCPUs (AMD EPYC, Intel Xeon).", "HSE06 levels in VASP, 4 runs (98 to 100 atoms): 92 to 236 s each on 16 vCPUs (AMD EPYC, Intel Xeon).", "r²SCAN optical spectrum in VASP, 4 runs (98 to 100 atoms): 499 to 656 s each on 16 vCPUs (AMD EPYC, Intel Xeon)."]}